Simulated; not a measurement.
{"formula": "Cd2OS", "space_group": "Cmc2_1", "property": "piezoelectric response", "method": {"name": "r²SCAN, from the Berry phases and stresses of strained cells, the Born charges and the vibrations at Γ, at 0 K", "program": "dft", "known_error": "In our tests of r²SCAN on three crystals like wurtzite, d₃₃ was 2 to 20% from the measured one, and a soft crystal's coefficients, or those whose electrons' and atoms' parts largely cancel, can be much further off."}, "notes": ["The coefficients are the independent ones of one domain, in Voigt's notation, with x along a and y in the plane of a and b. e is for a held strain, and d for a free crystal. Both change sign in the inverted crystal.", "The remaining notes are on the crystal's structure and ground state.", "The gap of an oxide of Zn, Cd, In or tetravalent Sn in r²SCAN is often half the real one."], "caution": "The crystal's structure or ground state is in some doubt; see the notes after the results.", "values": {"largest_longitudinal_e_C_per_m2": 1.4, "largest_longitudinal_d_pC_per_N": 47.5, "largest_shear_d_pC_per_N": 58.5, "size_of_hydrostatic_d_pC_per_N": 11.0, "largest_longitudinal_g_mV_m_per_N": 252, "largest_thickness_coupling_k2_percent": 17.3, "largest_shear_thickness_coupling_k2_percent": 28.7, "largest_clamped_film_e31f_C_per_m2": 1.61, "largest_harvesting_figure_GPa": 19.2, "e_C_per_m2": {"e15": 0.36, "e24": 0.42, "e31": 0.25, "e32": 0.33, "e33": -1.4}, "d_pC_per_N": {"d15": 18.1, "d24": 19.9, "d31": 13.3, "d32": 23.2, "d33": -47.5}, "elastic_constants_GPa": {"C11": 129, "C12": 62.4, "C13": 61.4, "C22": 135, "C23": 76.4, "C33": 83.9, "C44": 20.9, "C55": 19.7, "C66": 5.5}}, "structure": {"cell": {"a": 3.66, "b": 13.643, "c": 6.087}, "sites": [["Cd", "4a", 0, 0.0644, 0], ["Cd", "4a", 0, 0.3306, 0.0594], ["O", "4a", 0, 0.0795, 0.6419], ["S", "4a", 0, 0.3188, 0.6351]], "relaxed_in": "r²SCAN", "starting_structure": "a calculated one from the Open Quantum Materials Database"}, "ground_state": {"method": "r²SCAN", "program": "dft", "energy_above_hull_meV_per_atom": 94, "magnetic_order": "none"}, "notes_on_the_results": {"notes": ["The longitudinal e is largest in size along c, at −1.40 C/m². Of that, +0.59 comes from the electrons with the atoms held, and −1.99 from the atoms' shifts, to which the vibration at 198 cm⁻¹ (82% S and 17% Cd, by kinetic energy) gives −1.25.", "A plate's most nearly longitudinal thickness vibration has a coupling k² of up to 17.3%, with the plate's normal along c. Along it, the static permittivity with the cell held is 12.5, and the stiffness against stretching is 84 GPa. A shear thickness vibration's k² is up to 28.7%, with the normal along (x, y, z) = (0.36, 0.43, 0.83). Its motion is along (x, y, z) = (0.50, 0.62, −0.61), with an e of 0.76 C/m² in size and a stiffness at zero field of 12.5 GPa. The static permittivity along that normal is 13.0.", "In a film that its substrate holds in the plane, the transverse coefficient e₃₁,f, which is the charge on its faces for a stretch in the plane, is up to 1.61 C/m² in size, with the film's normal along c. With that normal, e₃₁,f is +1.61 C/m² for a stretch along (x, y, z) = (0.00, 1.00, 0.00), against +1.27 for one across that. Of the +1.61, −0.85 comes from the electrons with the atoms held, and +2.46 from the atoms' shifts, to which the vibration at 198 cm⁻¹ (82% S and 17% Cd, by kinetic energy) gives +1.67. The harvesting figure e₃₁,f²/ε is up to 19.2 GPa, with the normal along c, where the film's relative permittivity is 15.2.", "In size, the largest longitudinal d is 47.5 pC/N, along c. The largest voltage coefficient g of a plate with electrodes on its faces, which is d over the free crystal's permittivity, both along its normal, is 252 mV m/N, along c. The largest shear coefficient of any cut is 58.5 pC/N in size, with the field along (x, y, z) = (0.00, 0.54, 0.84), and the shear in a plane that contains the field. The hydrostatic coefficient, which is the polarisation that an equal pressure on all sides gives, is 11.0 pC/N in size. For a field along the polar axis, in whichever sense gives the larger result, the least of the three principal strain coefficients is −23.2 pC/N.", "The remaining notes are on the crystal's structure and ground state.", "Another structure of this formula, one from Alexandria in space group I-42d, lies 22 meV per atom below the crystal."]}, "run_times": {"this_property": ["r²SCAN DFPT Γ-point phonons, permittivity and Born charges with their ground state (8 atoms, 240 k-points, further k-points of its own for the field's response): 2.1 min on 16 vCPUs (Intel Xeon).", "r²SCAN single point with Berry-phase polarisation, 7 runs (8 atoms, 1,352 k-points): 19 to 66 s each on 16 vCPUs, summing to 4.9 min.", "Together these used 1.9 vCPU-hours."]}}